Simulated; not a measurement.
{"formula": "AgBiW2O8", "space_group": "I-4", "property": "Raman spectrum", "method": {"name": "harmonic modes at Γ, from force constants, Born charges and Raman tensors by perturbation theory in r²SCAN, with Placzek's formula for a powder's areas at 532 nm and 300 K, off resonance", "program": "The DFT code, with our own scripts for the modes, their symmetries and their areas", "known_error": "In our tests on 40 insulators, half of 110 measured Raman lines were met within 1.4%, and nine in ten within 7%; the line of largest area was the one that is measured strongest in 8 of 10 crystals (whose spectra we took from memory), and no efficiency was set against a measured one."}, "notes": ["Strongest means of largest area. Widths aren't calculated, and a narrow line may stand taller.", "Only a few kinds of bond are examined in naming a mode's motion, so it may also stretch others.", "Polar modes are given at their transverse frequencies, with only the Raman area that is scattered within about 15 cm⁻¹ of those. Their longitudinal and oblique waves scatter at other frequencies, and are left out of the lines, the total and the shares.", "The vibrations are calculated without spin–orbit coupling, which can shift them with such heavy atoms.", "Stability away from Γ wasn't calculated.", "The remaining notes are on the crystal's structure and ground state.", "r²SCAN puts Cu's and Ag's filled d levels too high, so such a compound's gap is typically 0.8 to 1.5 eV too narrow, and can close.", "With spin–orbit coupling a gap in r²SCAN is usually too narrow, so it needn't be nearer the real one than the gap without."], "caution": "Some of these results are doubtful; see the notes after them.", "values": {"lines_allowed_by_symmetry": 24, "strongest_line_cm-1": 902, "strongest_line_percent_of_area": 28, "strongest_line_efficiency_1e-9_per_cm_per_sr": 860, "total_efficiency_1e-9_per_cm_per_sr": 3000, "lines": [{"frequency_cm-1": 54, "symmetry": "B", "area_percent_of_strongest": 4, "kinetic_energy_and_motion": "W 50%, Bi 29%, O 17%; shifts WO₄ groups"}, {"frequency_cm-1": 59, "symmetry": "E", "area_percent_of_strongest": 10, "kinetic_energy_and_motion": "Bi 54%, O 18%, W 17%"}, {"frequency_cm-1": 71, "symmetry": "B", "area_percent_of_strongest": 27, "kinetic_energy_and_motion": "W 45%, Bi 42%"}, {"frequency_cm-1": 89, "symmetry": "E", "area_percent_of_strongest": 9, "kinetic_energy_and_motion": "Ag 63%, W 24%"}, {"frequency_cm-1": 110, "symmetry": "B", "area_percent_of_strongest": "<1", "kinetic_energy_and_motion": "Ag 75%, W 19%"}, {"frequency_cm-1": 114, "symmetry": "E", "area_percent_of_strongest": 4, "kinetic_energy_and_motion": "W 66%, O 20%; shifts WO₄ groups"}, {"frequency_cm-1": 126, "symmetry": "E", "area_percent_of_strongest": "<1", "kinetic_energy_and_motion": "O 85%; turns WO₄ groups"}, {"frequency_cm-1": 198, "symmetry": "A", "area_percent_of_strongest": 19, "kinetic_energy_and_motion": "O 100%; turns WO₄ groups"}, {"frequency_cm-1": 214, "symmetry": "B", "area_percent_of_strongest": "<1", "kinetic_energy_and_motion": "O 87%; bends WO₄ groups"}, {"frequency_cm-1": 232, "symmetry": "E", "area_percent_of_strongest": 3, "kinetic_energy_and_motion": "O 93%; turns WO₄ groups"}, {"frequency_cm-1": 246, "symmetry": "A", "area_percent_of_strongest": 7, "kinetic_energy_and_motion": "O 100%; turns WO₄ groups"}, {"frequency_cm-1": 281, "symmetry": "E", "area_percent_of_strongest": "<1", "kinetic_energy_and_motion": "O 89%; bends WO₄ groups"}, {"frequency_cm-1": 314, "symmetry": "B", "area_percent_of_strongest": 22, "kinetic_energy_and_motion": "O 100%; bends WO₄ groups"}, {"frequency_cm-1": 325, "symmetry": "A", "area_percent_of_strongest": 42, "kinetic_energy_and_motion": "O 100%; bends WO₄ groups"}, {"frequency_cm-1": 376, "symmetry": "B", "area_percent_of_strongest": 6, "kinetic_energy_and_motion": "O 98%; bends WO₄ groups"}, {"frequency_cm-1": 384, "symmetry": "E", "area_percent_of_strongest": 4, "kinetic_energy_and_motion": "O 97%; bends WO₄ groups"}, {"frequency_cm-1": 405, "symmetry": "B", "area_percent_of_strongest": 2, "kinetic_energy_and_motion": "O 97%; bends WO₄ groups"}, {"frequency_cm-1": 424, "symmetry": "A", "area_percent_of_strongest": 29, "kinetic_energy_and_motion": "O 100%; bends WO₄ groups"}, {"frequency_cm-1": 732, "symmetry": "E", "area_percent_of_strongest": 2, "kinetic_energy_and_motion": "O 86%; stretches W–O antisymmetrically"}, {"frequency_cm-1": 742, "symmetry": "B", "area_percent_of_strongest": 1, "kinetic_energy_and_motion": "O 88%; stretches W–O antisymmetrically"}, {"frequency_cm-1": 766, "symmetry": "E", "area_percent_of_strongest": 7, "kinetic_energy_and_motion": "O 88%; stretches W–O antisymmetrically"}, {"frequency_cm-1": 784, "symmetry": "B", "area_percent_of_strongest": 10, "kinetic_energy_and_motion": "O 88%; stretches W–O antisymmetrically"}, {"frequency_cm-1": 902, "symmetry": "A", "area_percent_of_strongest": 100, "kinetic_energy_and_motion": "O 100%; stretches W–O symmetrically"}, {"frequency_cm-1": 906, "symmetry": "A", "area_percent_of_strongest": 43, "kinetic_energy_and_motion": "O 100%; stretches W–O symmetrically"}], "optical_modes_by_where_symmetry_allows_them": {"Raman": "6A", "Raman and infrared": "9B + 9E"}, "mean_electronic_permittivity": 5.01}, "structure": {"cell": {"a": 5.311, "c": 11.467}, "sites": [["Ag", "2a", 0, 0, 0], ["Bi", "2c", 0, 0.5, 0.25], ["W", "2b", 0, 0, 0.5], ["W", "2d", 0, 0.5, 0.75], ["O", "8g", 0.1457, 0.237, 0.4116], ["O", "8g", 0.1592, 0.7371, 0.8331]], "relaxed_in": "r²SCAN", "starting_structure": "a calculated one from the Open Quantum Materials Database"}, "ground_state": {"method": "r²SCAN", "program": "dft", "energy_above_hull_meV_per_atom": 11, "magnetic_order": "none"}, "notes_on_the_results": {"notes": ["In the vibration at 902 cm⁻¹, with the largest move of an atom taken as 0.1 Å, the first-order changes of length include +0.01 to +0.10 Å for W–O (1.79 Å long) and −0.05 to −0.01 Å for Bi–O (2.45 to 2.48 Å long, and changing most at 2.48).", "For the three strongest lines, the sites with at least 15% of the kinetic energy are: O2 (98%) in the A line at 902 cm⁻¹; O1 (98%) in the A line at 906 cm⁻¹; O2 (51%) and O1 (49%) in the A line at 325 cm⁻¹. An element's sites are numbered in the structure's order.", "With a least direct gap of only 2.85 eV in r²SCAN, the Raman strengths are rough, and in our test a gap of 1.2 eV gave ZnO the wrong strongest line. They grow fast as a gap narrows, so any error in the gap shows in them, and a laser of 2.33 eV that is near the real gap, or above it, gives other strengths, by resonance.", "The remaining notes are on the crystal's structure and ground state.", "The crystal lies 11 meV per atom above another structure of this formula, one from the Materials Project in space group C2/m."]}, "run_times": {"this_property": ["r²SCAN DFPT Γ-point phonons, permittivity and Born charges with their ground state (12 atoms, 5×5×5 k-mesh, further k-points of its own for the field's response): 84 s on 16 vCPUs (Intel Xeon).", "r²SCAN DFPT Raman tensors and χ⁽²⁾ with their ground state (12 atoms, 5×5×5 k-mesh, further k-points of its own for the field's response): 48 s on 16 vCPUs (Intel Xeon).", "Together these used 35 vCPU-minutes."]}}